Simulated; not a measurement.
{"formula": "Ba2GaGeP", "space_group": "P2_1/m", "property": "effective masses", "method": {"name": "r²SCAN+rVV10 without spin–orbit coupling or phonons, as the bare bands' conductivity masses, averaged over each edge's carriers at 300 K", "program": "The DFT code and BoltzTraP2 26.3.1"}, "notes": ["A carrier's mass is the harmonic mean over directions.", "The distance to the next band is the least at one k-point, among the states within 0.1 eV of the edge.", "Coordinates of k are in the reciprocal axes of the conventional cell."], "caution": "Some of these results are doubtful; see the notes after them.", "structure": {"cell": {"a": 7.797, "b": 4.361, "c": 9.863, "beta": 107.28}, "sites": [["Ba", "2e", 0.1976, 0.25, 0.4078], ["Ba", "2e", 0.2322, 0.25, 0.9582], ["Ga", "2e", 0.5163, 0.25, 0.7392], ["Ge", "2e", 0.6599, 0.25, 0.2991], ["P", "2e", 0.8231, 0.25, 0.8245]], "relaxed_in": "r²SCAN+rVV10", "starting_structure": "a calculated one, made by putting other elements into a structure from the Materials Project or the Crystallography Open Database and relaxing it with the learned potential PET-OMat"}, "values": {"electron_mass_mₑ": 0.47, "electron_masses_by_direction_mₑ": {"along b": 0.31, "at 10° from [101]": 0.4, "at 4° from [10−1]": 1.7}, "electron_density_of_states_mass_mₑ": 1.7, "effective_density_of_conduction_states_at_300_K_per_cm3": 5.4e+19, "conduction_bottom_at": "near k = (0.4, 0.44, −0.35)", "distance_to_the_next_conduction_band_eV": 0.0, "hole_mass_mₑ": 0.23, "hole_masses_by_direction_mₑ": {"along b": 0.091, "at 8° from c": 0.66, "at 8° from the normal to the bc plane": 3.5}, "hole_density_of_states_mass_mₑ": 0.54, "effective_density_of_valence_states_at_300_K_per_cm3": 9.9e+18, "valence_top_at": "Γ", "distance_to_the_next_valence_band_eV": 0.52}, "ground_state": {"method": "r²SCAN+rVV10", "program": "dft", "energy_above_hull_meV_per_atom": 49, "magnetic_order": "none"}, "notes_on_the_results": {"notes": ["The gap of these bands, 0.12 eV, is well under HSE06's with spin–orbit coupling, 0.36, so a light band's mass is probably too light.", "The remaining notes are on the crystal's structure and ground state.", "In r²SCAN+rVV10, a gap as narrow as this crystal's is often half the real one, or less."], "on_the_method": {"known_error": "These bands' gap is far from HSE06's, which our tests don't cover, and a light band's mass can then be off by a factor of two or more."}}, "run_times": {"this_property": ["r²SCAN+rVV10 single point with band energies, 6 runs (10 atoms, 72 k-points): from 9 s (bands at 52 k-points) to 22 s (bands at 320 k-points) on 16 vCPUs (AMD EPYC), summing to 93 s.", "r²SCAN+rVV10 single point with band energies (10 atoms, 72 k-points, bands at 1 k-point): 12 s on 4 vCPUs (AMD EPYC).", "BoltzTraP2, band interpolation and Boltzmann transport (10 atoms, 4 bands, 792 irreducible k-points): 25 s on 4 vCPUs (AMD EPYC).", "Together these used 27 vCPU-minutes."]}}